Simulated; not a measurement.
{"material": "amorphous SiO₂/largely crystalline HfO₂ with an oxide layer of 50% Ca and 50% Sn", "family": "dipole layers between amorphous silica and largely crystalline hafnia", "design": {"dopant": "Sn", "codopant": "Ca", "share": 50}, "added_cations_1e14_per_cm2": {"Ca": 3.63, "Sn": 3.63}, "method": "Learned potentials made this structure. NEP89 quenched the two films, and PET-MAD relaxed them, and then, with every mass set to 25 u, melted the middle of the stack at 5000 K, held it at 3200 K for 4.5 ps, cooled it to 1400 K in 9 ps and then to 100 K, and relaxed it. r²SCAN at 500 eV (PAW, Γ point, dipole correction) then relaxed it for up to 12 steps, towards 0.12 eV/Å. Atoms tagged 0 stayed where the potentials put them, and those tagged 2 moved as one body. The undoped stacks' and crystalline oxides' values were calculated beforehand in the DFT code, with the same PAW files. A threshold shift is the vacuum step of a blank, which is the same stack with a layer of HfO₂, less this stack's.", "check_against_measurements": "This method missed its check: for six elements, differences between mean shifts were 0.32 V off, where 0.25 was allowed and predicting no change gives 0.44. That supports a large change's direction, and not its size. The other quantities are unchecked. No measured shift was compared for Ca. No measured shift was compared for Sn.", "limits": "There is no silicon channel, gate metal or fixed charge, and the layer was put at the interface by hand. The potentials have no explicit long-range electrostatics. PET-MAD's energies favour large dipoles more than r²SCAN's do, so it probably exaggerates differences between layers. The slab's free faces can set its gap. The melt's height is fixed by an assumed volume for each oxide, which the added thickness mostly repeats.", "note": "This is one small glass. Its step scatters from glass to glass by 0.6 to 1.2 V, depending on the layer, so only the mean of many is a prediction. A state's shares are as the DFT code divides it among the atoms, and another division would give other shares.", "zero_of_the_shifts": "The blank only adds HfO₂ to HfO₂, which should shift nothing, yet its vacuum step lies 0.26 ± 0.05 V from that of the stack with no layer, for an unknown cause. So the zero of these shifts is unsure by about that much, and those from the blank were mostly more negative than the measured ones.", "threshold_shift_of_all_cells_V": {"mean": -0.522, "standard_error": 0.074, "cells": 123, "mean_from_the_stack_with_no_layer": -0.273}, "r2SCAN": {"vacuum_step_hafnia_less_silica_eV": -0.54, "slab_gap_eV": 3.299, "highest_filled_state_shares": {"Si": 0.0, "O": 0.94, "Hf": 0.05, "Ca": 0.01, "Sn": 0.0}, "lowest_empty_state_shares": {"Si": 0.05, "O": 0.61, "Hf": 0.03, "Ca": 0.02, "Sn": 0.29}, "threshold_shift_V": -1.312, "largest_force_left_eV_per_angstrom": 0.09, "dopants": {"Ca": {"effective_coordination_number": 5.15, "oxygen_bond_angstrom": 2.369, "share_of_its_oxygens_on_Si": 0.55, "share_of_its_oxygens_on_Hf": 0.45}, "Sn": {"effective_coordination_number": 5.16, "oxygen_bond_angstrom": 2.045, "share_of_its_oxygens_on_Si": 0.44, "share_of_its_oxygens_on_Hf": 0.38}}, "Si_O_Si_bridges": 42, "oxygens_on_one_Si": 12, "O_O_bonds": 0}, "structure_from_the_learned_potentials": {"cell_angstrom": [10.5, 10.5, 29.0], "elements": "Si Si Si O O O O O Si O O O O O O O O O Si O Si O O O Si O O O O O Si O Si O O Si Si O Si Si Si O O O Si O O O Si O O Si O Si Si O O O O O O O O Si O O O Si Si O Si Si Hf O O Hf Hf O Hf O O O O O O Hf O Hf O Hf Hf O O Hf Hf O O O O Hf O O Hf O O O O Hf Hf Hf O Hf O O O O O Hf O O O O O Hf O Hf Hf O Hf O O O Hf O Hf O O O O O Hf O O O Ca Ca O O O O Sn Sn Ca O O O O Sn O O O Sn O Ca", "tags": "10100011001001011011010010101011010110001111011001101101000110010101100012212221222112122222121212221112112111221111212111212122111122222121112111111111111111111111", "positions_angstrom": [[5.662, 8.698, 11.28], [5.356, 6.507, 5.963], [5.213, 2.564, 9.129], [4.18, 5.397, 5.802], [1.628, 4.806, 5.731], [1.114, 8.47, 7.897], [5.218, 2.061, 10.632], [0.487, 3.086, 14.595], [8.049, 5.33, 6.175], [6.78, 2.412, 8.628], [10.111, 0.559, 12.566], [6.089, 2.103, 6.111], [2.906, 4.525, 8.027], [2.617, 3.012, 12.309], [0.042, 10.028, 6.099], [8.619, 3.612, 12.142], [2.329, 4.991, 14.682], [6.75, 5.894, 5.37], [3.624, 5.328, 9.169], [6.362, 10.109, 11.415], [1.043, 8.726, 6.305], [5.67, 7.963, 9.809], [2.514, 9.02, 5.746], [9.442, 9.755, 8.431], [0.659, 1.966, 9.508], [4.476, 9.098, 7.65], [4.03, 9.004, 11.401], [7.927, 3.803, 6.684], [1.965, 9.901, 12.456], [8.487, 1.21, 6.88], [2.003, 3.961, 11.142], [1.306, 0.86, 10.482], [0.017, 8.71, 9.055], [1.737, 3.137, 9.733], [3.513, 2.834, 6.09], [0.679, 10.344, 11.59], [9.602, 3.986, 10.904], [0.571, 7.324, 5.645], [4.574, 1.642, 6.463], [4.758, 7.742, 8.483], [7.658, 3.99, 13.435], [9.734, 2.506, 10.155], [6.368, 0.432, 15.058], [6.887, 2.555, 13.569], [0.358, 5.767, 6.084], [8.999, 4.967, 9.774], [0.326, 9.111, 10.597], [5.62, 6.753, 7.546], [9.351, 6.058, 8.61], [2.955, 5.188, 10.64], [0.506, 4.502, 11.51], [4.083, 9.208, 6.069], [4.938, 4.234, 9.173], [6.401, 6.586, 13.614], [9.804, 0.37, 7.303], [9.673, 7.39, 9.383], [4.896, 7.964, 5.344], [0.142, 5.61, 7.705], [4.504, 1.344, 8.067], [3.856, 8.846, 13.981], [7.628, 6.886, 14.666], [0.369, 1.413, 8.007], [4.37, 0.25, 5.645], [8.327, 5.837, 15.737], [9.456, 5.36, 5.348], [2.371, 7.201, 12.748], [3.315, 7.041, 8.65], [3.01, 8.674, 12.629], [5.926, 1.968, 14.824], [8.207, 6.273, 7.496], [3.06, 4.377, 6.403], [7.349, 2.369, 7.092], [6.302, 7.627, 18.033], [9.827, 5.107, 23.6], [6.33, 7.914, 23.655], [8.143, 9.955, 19.546], [1.081, 9.065, 23.224], [9.829, 10.357, 23.601], [8.078, 3.815, 23.229], [1.95, 0.824, 14.701], [1.079, 7.595, 21.834], [1.077, 5.071, 21.642], [2.828, 5.108, 23.595], [2.836, 7.675, 16.158], [7.756, 0.754, 17.956], [2.829, 1.232, 22.125], [9.853, 8.986, 19.78], [8.081, 9.064, 23.228], [6.326, 2.665, 23.656], [6.328, 1.228, 22.13], [1.078, 3.815, 23.223], [8.076, 2.344, 21.842], [6.375, 3.73, 19.821], [2.83, 6.481, 22.125], [8.103, 4.811, 19.501], [4.587, 10.321, 21.643], [6.399, 8.933, 19.657], [2.83, 7.918, 23.651], [4.584, 5.072, 21.644], [4.579, 3.815, 23.226], [2.465, 3.52, 19.615], [2.898, 6.202, 19.969], [0.941, 10.217, 19.559], [8.08, 7.594, 21.839], [7.706, 6.059, 17.265], [6.168, 7.674, 12.441], [8.078, 5.068, 21.645], [2.929, 7.24, 18.106], [7.856, 10.045, 16.199], [2.854, 2.205, 18.174], [4.582, 7.596, 21.837], [9.827, 1.229, 22.128], [1.608, 8.672, 18.542], [9.771, 6.148, 19.835], [1.033, 1.111, 18.089], [6.446, 6.239, 19.898], [8.078, 10.319, 21.646], [6.254, 2.386, 18.202], [6.328, 5.105, 23.602], [5.1, 6.224, 14.479], [4.523, 3.438, 18.24], [4.742, 6.2, 17.94], [1.077, 10.32, 21.641], [9.603, 2.131, 18.153], [9.832, 7.917, 23.651], [4.736, 10.238, 19.54], [4.583, 9.065, 23.226], [1.077, 2.344, 21.834], [0.887, 4.746, 19.505], [4.414, 1.96, 14.144], [6.262, 1.04, 19.973], [1.424, 5.849, 17.748], [6.33, 6.479, 22.129], [4.58, 2.346, 21.836], [9.828, 6.48, 22.127], [6.329, 10.355, 23.604], [2.83, 10.358, 23.594], [8.242, 8.732, 17.81], [2.827, 2.667, 23.649], [9.938, 6.038, 15.921], [4.694, 4.939, 19.536], [2.877, 0.675, 19.952], [9.829, 2.667, 23.653], [9.682, 0.979, 19.913], [3.977, 0.96, 12.0], [4.274, 9.77, 15.966], [9.32, 1.431, 16.212], [6.791, 5.2, 12.838], [4.354, 8.717, 18.294], [9.4, 9.696, 15.029], [10.466, 0.886, 14.671], [0.882, 4.587, 16.067], [7.433, 1.451, 11.273], [0.272, 3.696, 17.706], [8.219, 4.402, 14.896], [6.072, 2.754, 16.185], [4.522, 0.914, 17.859], [3.243, 6.765, 14.507], [2.524, 3.085, 16.41], [9.742, 3.588, 19.888], [8.021, 3.406, 17.993], [2.53, 2.766, 14.406], [6.218, 8.721, 16.381], [10.112, 7.502, 18.0]]}, "structure_after_r2SCAN": {"cell_angstrom": [10.5, 10.5, 29.0], "elements": "Si Si Si O O O O O Si O O O O O O O O O Si O Si O O O Si O O O O O Si O Si O O Si Si O Si Si Si O O O Si O O O Si O O Si O Si Si O O O O O O O O Si O O O Si Si O Si Si Hf O O Hf Hf O Hf O O O O O O Hf O Hf O Hf Hf O O Hf Hf O O O O Hf O O Hf O O O O Hf Hf Hf O Hf O O O O O Hf O O O O O Hf O Hf Hf O Hf O O O Hf O Hf O O O O O Hf O O O Ca Ca O O O O Sn Sn Ca O O O O Sn O O O Sn O Ca", "tags": "10100011001001011011010010101011010110001111011001101101000110010101100012212221222112122222121212221112112111221111212111212122111122222121112111111111111111111111", "positions_angstrom": [[5.518, 8.703, 11.227], [5.356, 6.507, 5.963], [5.212, 2.595, 9.111], [4.18, 5.397, 5.802], [1.628, 4.806, 5.731], [1.114, 8.47, 7.897], [5.196, 2.088, 10.601], [0.177, 2.918, 14.339], [8.049, 5.33, 6.175], [6.78, 2.412, 8.628], [9.943, 0.485, 12.473], [6.089, 2.103, 6.111], [2.906, 4.525, 8.027], [2.44, 2.971, 12.183], [0.042, 10.028, 6.099], [8.453, 3.569, 12.053], [1.903, 4.928, 14.335], [6.75, 5.894, 5.37], [3.615, 5.334, 9.169], [6.213, 10.103, 11.398], [1.043, 8.726, 6.305], [5.677, 7.965, 9.778], [2.514, 9.02, 5.746], [9.442, 9.755, 8.431], [0.579, 2.001, 9.492], [4.476, 9.098, 7.65], [3.874, 9.007, 11.213], [7.927, 3.803, 6.684], [1.906, 9.976, 12.421], [8.487, 1.21, 6.88], [1.873, 3.997, 11.074], [1.231, 0.92, 10.486], [0.017, 8.71, 9.055], [1.615, 3.204, 9.652], [3.513, 2.834, 6.09], [0.602, 10.364, 11.557], [9.479, 3.972, 10.865], [0.571, 7.324, 5.645], [4.574, 1.642, 6.463], [4.758, 7.742, 8.483], [7.366, 3.92, 13.246], [9.638, 2.498, 10.111], [6.089, 0.348, 14.724], [6.568, 2.5, 13.319], [0.358, 5.767, 6.084], [8.915, 4.963, 9.729], [0.374, 9.113, 10.565], [5.62, 6.753, 7.546], [9.351, 6.058, 8.61], [2.903, 5.175, 10.617], [0.375, 4.524, 11.458], [4.083, 9.208, 6.069], [4.943, 4.262, 9.155], [6.051, 6.454, 13.438], [9.804, 0.37, 7.303], [9.679, 7.387, 9.387], [4.896, 7.964, 5.344], [0.142, 5.61, 7.705], [4.504, 1.344, 8.067], [3.712, 8.65, 13.78], [7.211, 6.772, 14.543], [0.369, 1.413, 8.007], [4.37, 0.25, 5.645], [7.952, 5.719, 15.558], [9.456, 5.36, 5.348], [2.098, 7.231, 12.461], [3.315, 7.041, 8.65], [2.85, 8.649, 12.438], [5.604, 1.868, 14.554], [8.207, 6.273, 7.496], [3.06, 4.377, 6.403], [7.349, 2.369, 7.092], [5.849, 7.561, 17.728], [9.364, 5.023, 23.262], [5.867, 7.83, 23.317], [7.705, 9.861, 19.236], [0.617, 8.981, 22.886], [9.366, 10.273, 23.263], [7.614, 3.73, 22.891], [1.684, 0.716, 14.752], [0.616, 7.511, 21.496], [0.614, 4.986, 21.304], [2.364, 5.023, 23.258], [2.359, 7.597, 15.829], [7.315, 0.652, 17.638], [2.366, 1.147, 21.788], [9.422, 8.905, 19.455], [7.617, 8.98, 22.891], [5.862, 2.58, 23.318], [5.864, 1.144, 21.793], [0.615, 3.731, 22.886], [7.613, 2.259, 21.504], [5.938, 3.664, 19.508], [2.366, 6.397, 21.788], [7.652, 4.747, 19.162], [4.124, 10.236, 21.305], [5.946, 8.861, 19.338], [2.366, 7.833, 23.313], [4.121, 4.987, 21.306], [4.116, 3.73, 22.888], [1.956, 3.396, 19.306], [2.461, 6.119, 19.628], [0.493, 10.144, 19.224], [7.616, 7.51, 21.502], [7.337, 5.936, 17.076], [5.916, 7.63, 12.358], [7.614, 4.984, 21.308], [2.487, 7.156, 17.778], [7.483, 9.941, 15.92], [2.404, 2.107, 17.891], [4.118, 7.511, 21.5], [9.363, 1.144, 21.791], [1.182, 8.6, 18.221], [9.33, 6.068, 19.504], [0.571, 1.032, 17.732], [5.979, 6.171, 19.572], [7.614, 10.234, 21.308], [5.806, 2.301, 17.921], [5.865, 5.021, 23.265], [4.702, 5.965, 14.157], [4.068, 3.326, 17.992], [4.304, 6.112, 17.588], [0.614, 10.236, 21.304], [9.145, 2.063, 17.838], [9.368, 7.832, 23.314], [4.288, 10.151, 19.217], [4.119, 8.981, 22.889], [0.613, 2.26, 21.497], [0.422, 4.657, 19.18], [4.085, 1.817, 13.911], [5.804, 0.956, 19.642], [1.009, 5.749, 17.432], [5.867, 6.394, 21.792], [4.116, 2.261, 21.498], [9.364, 6.396, 21.79], [5.866, 10.271, 23.267], [2.367, 10.273, 23.256], [7.802, 8.618, 17.514], [2.363, 2.583, 23.312], [9.555, 5.965, 15.64], [4.261, 4.878, 19.211], [2.419, 0.595, 19.608], [9.366, 2.582, 23.315], [9.228, 0.893, 19.579], [3.799, 0.956, 11.756], [3.804, 9.731, 15.714], [8.84, 1.378, 15.884], [6.55, 5.137, 12.601], [3.907, 8.628, 17.977], [9.16, 9.548, 14.916], [10.2, 0.766, 14.588], [0.507, 4.521, 15.757], [7.363, 1.386, 11.258], [-0.212, 3.635, 17.352], [7.849, 4.285, 14.738], [5.656, 2.668, 15.906], [4.077, 0.823, 17.54], [2.889, 6.656, 14.232], [2.16, 3.137, 16.17], [9.287, 3.501, 19.552], [7.562, 3.312, 17.687], [2.225, 2.647, 14.228], [5.776, 8.67, 16.096], [9.694, 7.439, 17.682]]}, "run_times": ["melt and quench of 2 cells with the learned potential PET-MAD, 64 runs (164 atoms): 2,916 to 5,098 s each on 4 vCPUs (AMD EPYC, Intel Xeon).", "r²SCAN relaxation, 128 runs (164 atoms): 119 to 1,020 s each on 16 vCPUs (AMD EPYC, Intel Xeon).", "HSE06 single point, 2 runs (164 atoms): 821 to 843 s each on 16 vCPUs (Intel Xeon)."]}